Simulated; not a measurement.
{"material": "amorphous SiO₂/largely crystalline HfO₂ with an oxide layer of 75% U and 25% B", "family": "dipole layers between amorphous silica and largely crystalline hafnia", "design": {"dopant": "U", "codopant": "B", "share": 25}, "added_cations_1e14_per_cm2": {"B": 1.81, "U": 5.44}, "method": "Learned potentials made this structure. NEP89 quenched the two films, and PET-MAD relaxed them, and then, with every mass set to 25 u, melted the middle of the stack at 5000 K, held it at 3200 K for 4.5 ps, cooled it to 1400 K in 9 ps and then to 100 K, and relaxed it. r²SCAN at 500 eV (PAW, Γ point, dipole correction) then relaxed it for up to 12 steps, towards 0.12 eV/Å. Atoms tagged 0 stayed where the potentials put them, and those tagged 2 moved as one body. The undoped stacks' and crystalline oxides' values were calculated beforehand in the DFT code, with the same PAW files. A threshold shift is the vacuum step of a blank, which is the same stack with a layer of HfO₂, less this stack's.", "check_against_measurements": "This method missed its check: for six elements, differences between mean shifts were 0.32 V off, where 0.25 was allowed and predicting no change gives 0.44. That supports a large change's direction, and not its size. The other quantities are unchecked. No measured shift was compared for B. No measured shift was compared for U.", "limits": "There is no silicon channel, gate metal or fixed charge, and the layer was put at the interface by hand. The potentials have no explicit long-range electrostatics. PET-MAD's energies favour large dipoles more than r²SCAN's do, so it probably exaggerates differences between layers. The slab's free faces can set its gap. The melt's height is fixed by an assumed volume for each oxide, which the added thickness mostly repeats.", "note": "This is one small glass. Its step scatters from glass to glass by 0.6 to 1.2 V, depending on the layer, so only the mean of many is a prediction. A state's shares are as the DFT code divides it among the atoms, and another division would give other shares.", "zero_of_the_shifts": "The blank only adds HfO₂ to HfO₂, which should shift nothing, yet its vacuum step lies 0.26 ± 0.05 V from that of the stack with no layer, for an unknown cause. So the zero of these shifts is unsure by about that much, and those from the blank were mostly more negative than the measured ones.", "threshold_shift_of_all_cells_V": {"mean": -0.336, "standard_error": 0.064, "cells": 117, "mean_from_the_stack_with_no_layer": -0.076}, "r2SCAN": {"vacuum_step_hafnia_less_silica_eV": -0.449, "slab_gap_eV": 1.289, "highest_filled_state_shares": {"Si": 0.0, "O": 0.95, "Hf": 0.05, "B": 0.0, "U": 0.0}, "lowest_empty_state_shares": {"Si": 0.0, "O": 0.09, "Hf": 0.0, "B": 0.0, "U": 0.91}, "threshold_shift_V": -1.079, "largest_force_left_eV_per_angstrom": 0.106, "dopants": {"B": {"effective_coordination_number": 2.97, "oxygen_bond_angstrom": 1.375, "share_of_its_oxygens_on_Si": 0.0, "share_of_its_oxygens_on_Hf": 1.0}, "U": {"effective_coordination_number": 4.87, "oxygen_bond_angstrom": 2.033, "share_of_its_oxygens_on_Si": 0.07, "share_of_its_oxygens_on_Hf": 0.79}}, "Si_O_Si_bridges": 46, "oxygens_on_one_Si": 4, "O_O_bonds": 0}, "structure_from_the_learned_potentials": {"cell_angstrom": [10.5, 10.5, 30.0], "elements": "Si O O O O O O O O O Si O Si O O Si Si Si O O O O Si O O O O O Si O O Si O O O Si Si O O O O O O O O Si O Si O O Si Si Si O Si Si Si Si O O Si O O Si O O O Si O O Si O O O Hf Hf Hf O O Hf Hf O O O O Hf O O O Hf O O Hf O O O Hf O O Hf Hf Hf O Hf O O O O Hf O Hf O O O Hf Hf O O O O Hf O Hf O Hf O O O O Hf O O O O O O O Hf O O O O Hf Hf B O O O O U O O O O U O O U O O O O O O U B O O U O U O O", "tags": "10111111100010110000100100100100111111000100100010111111100011001100011121121111111122221112121212122121122122222111212221212212122211211121122211111111111111111111111111111", "positions_angstrom": [[7.685, 5.717, 13.621], [1.604, 3.578, 8.61], [7.555, 2.871, 11.37], [2.328, 3.033, 10.822], [8.432, 5.84, 12.184], [7.974, 9.763, 9.892], [7.085, 10.482, 12.417], [5.89, 4.691, 10.442], [5.358, 9.726, 10.667], [5.848, 6.997, 8.972], [1.526, 3.075, 7.076], [8.261, 9.441, 5.345], [9.124, 2.446, 10.992], [1.726, 1.472, 7.011], [9.736, 7.977, 11.99], [0.728, 8.577, 11.836], [8.939, 3.014, 5.992], [4.393, 4.19, 7.018], [9.164, 0.213, 7.468], [5.529, 4.785, 5.96], [2.779, 0.05, 9.997], [5.599, 0.946, 6.174], [9.341, 0.075, 5.851], [0.987, 10.003, 12.586], [7.541, 5.536, 7.53], [2.897, 3.779, 6.413], [3.543, 3.356, 15.607], [0.413, 10.182, 5.589], [8.28, 0.438, 8.789], [1.864, 7.425, 12.164], [4.138, 5.215, 8.251], [7.196, 8.347, 5.978], [1.394, 5.494, 10.459], [7.143, 8.01, 11.531], [9.084, 1.54, 9.655], [0.706, 1.059, 13.085], [1.92, 9.28, 9.345], [5.478, 2.498, 17.404], [1.435, 9.415, 7.829], [3.192, 10.084, 5.941], [8.231, 4.339, 5.288], [9.945, 1.684, 12.196], [5.116, 2.912, 7.714], [6.744, 0.899, 8.504], [8.475, 6.795, 9.693], [7.1, 5.345, 5.97], [7.702, 2.66, 7.015], [7.386, 6.855, 8.473], [3.244, 8.296, 9.454], [7.171, 6.848, 5.29], [1.173, 3.925, 10.107], [4.907, 5.768, 9.616], [2.988, 3.193, 12.281], [10.13, 3.649, 10.546], [4.147, 9.671, 9.658], [8.508, 7.174, 11.283], [6.907, 9.546, 11.117], [1.708, 10.411, 6.572], [7.702, 8.119, 7.507], [9.097, 1.572, 5.2], [6.184, 3.748, 11.764], [8.101, 0.503, 16.292], [4.488, 10.1, 8.17], [6.295, 1.896, 7.312], [0.687, 8.86, 10.234], [2.087, 2.028, 13.088], [5.653, 8.899, 5.995], [4.717, 10.113, 6.561], [10.487, 3.394, 6.502], [4.683, 3.076, 12.206], [2.464, 6.018, 11.573], [3.895, 6.192, 10.807], [4.656, 5.951, 24.8], [1.08, 6.195, 21.126], [0.082, 5.978, 19.457], [6.094, 9.454, 23.273], [10.059, 9.212, 19.465], [9.553, 2.543, 17.006], [9.882, 6.283, 17.31], [7.468, 0.47, 20.57], [2.516, 7.97, 16.611], [10.043, 9.401, 17.316], [6.468, 2.346, 20.921], [0.737, 7.772, 15.463], [2.214, 5.953, 24.749], [0.844, 2.453, 23.268], [9.906, 9.453, 24.8], [4.98, 0.704, 22.982], [3.528, 7.805, 14.994], [4.799, 6.181, 18.587], [4.51, 8.02, 17.445], [10.228, 7.703, 22.985], [2.439, 7.802, 20.716], [4.981, 7.702, 22.987], [2.643, 4.776, 12.662], [10.23, 4.204, 22.984], [7.47, 7.907, 20.701], [2.214, 2.454, 24.741], [3.038, 0.95, 18.63], [8.76, 4.202, 24.377], [6.097, 2.453, 23.278], [10.215, 0.818, 16.517], [9.906, 5.952, 24.8], [6.295, 9.233, 17.814], [9.143, 7.356, 19.715], [4.98, 4.202, 22.986], [2.256, 0.701, 22.786], [0.576, 4.302, 18.452], [0.845, 5.954, 23.274], [2.214, 9.457, 24.747], [3.508, 4.201, 24.374], [7.465, 2.456, 24.756], [7.508, 4.198, 22.793], [7.628, 7.814, 16.756], [5.344, 7.217, 15.439], [9.124, 4.398, 16.675], [7.508, 0.708, 22.793], [2.277, 9.945, 16.943], [7.507, 7.703, 22.792], [4.655, 9.452, 24.797], [3.508, 0.701, 24.372], [6.245, 7.577, 19.077], [6.094, 5.952, 23.276], [6.742, 6.013, 21.157], [3.509, 7.701, 24.375], [7.464, 9.456, 24.747], [6.265, 9.457, 21.212], [2.258, 4.204, 22.788], [2.799, 6.072, 17.337], [8.759, 7.702, 24.376], [9.908, 2.452, 24.797], [10.228, 0.702, 22.982], [8.637, 9.189, 14.473], [8.961, 1.998, 20.223], [4.655, 2.45, 24.8], [1.176, 7.812, 19.013], [1.618, 1.693, 16.908], [2.267, 0.559, 20.609], [7.465, 5.954, 24.749], [5.891, 0.422, 18.985], [9.348, 4.859, 20.726], [2.257, 7.702, 22.791], [0.845, 9.453, 23.272], [8.76, 0.702, 24.376], [2.367, 0.678, 17.462], [5.651, 5.64, 16.77], [3.802, 2.057, 20.747], [3.322, 3.788, 18.413], [7.346, 3.73, 15.787], [4.79, 2.281, 19.147], [6.788, 6.982, 14.057], [5.694, 4.375, 19.43], [0.971, 9.455, 21.102], [3.746, 6.489, 20.162], [7.303, 0.155, 14.526], [0.778, 2.158, 21.039], [0.084, 0.941, 14.581], [9.376, 7.749, 15.969], [7.981, 9.646, 18.935], [8.88, 9.568, 21.12], [0.28, 0.721, 19.288], [5.946, 9.342, 15.744], [8.143, 4.539, 18.451], [6.698, 4.417, 13.205], [7.596, 4.221, 20.375], [10.302, 1.711, 20.195], [4.74, 5.372, 14.534], [8.776, 5.62, 14.863], [5.462, 3.816, 15.463], [3.449, 9.508, 20.526], [2.004, 4.024, 17.015], [6.088, 1.63, 14.554], [0.636, 4.358, 15.751]]}, "structure_after_r2SCAN": {"cell_angstrom": [10.5, 10.5, 30.0], "elements": "Si O O O O O O O O O Si O Si O O Si Si Si O O O O Si O O O O O Si O O Si O O O Si Si O O O O O O O O Si O Si O O Si Si Si O Si Si Si Si O O Si O O Si O O O Si O O Si O O O Hf Hf Hf O O Hf Hf O O O O Hf O O O Hf O O Hf O O O Hf O O Hf Hf Hf O Hf O O O O Hf O Hf O O O Hf Hf O O O O Hf O Hf O Hf O O O O Hf O O O O O O O Hf O O O O Hf Hf B O O O O U O O O O U O O U O O O O O O U B O O U O U O O", "tags": "10111111100010110000100100100100111111000100100010111111100011001100011121121111111122221112121212122121122122222111212221212212122211211121122211111111111111111111111111111", "positions_angstrom": [[7.699, 5.556, 13.479], [1.604, 3.578, 8.61], [7.527, 2.779, 11.267], [2.262, 2.965, 10.817], [8.422, 5.726, 12.044], [7.977, 9.733, 9.854], [7.097, 10.477, 12.326], [5.882, 4.639, 10.38], [5.353, 9.618, 10.64], [5.848, 6.997, 8.972], [1.526, 3.075, 7.076], [8.261, 9.441, 5.345], [9.123, 2.415, 10.961], [1.726, 1.472, 7.011], [9.759, 7.871, 12.003], [0.74, 8.498, 11.827], [8.939, 3.014, 5.992], [4.393, 4.19, 7.018], [9.164, 0.213, 7.468], [5.529, 4.785, 5.96], [2.774, -0.054, 10.022], [5.599, 0.946, 6.174], [9.341, 0.075, 5.851], [0.968, 9.941, 12.551], [7.541, 5.536, 7.53], [2.897, 3.779, 6.413], [3.494, 3.243, 15.329], [0.413, 10.182, 5.589], [8.28, 0.438, 8.789], [1.891, 7.374, 12.164], [4.138, 5.215, 8.251], [7.196, 8.347, 5.978], [1.407, 5.46, 10.459], [7.179, 7.972, 11.514], [9.13, 1.507, 9.632], [0.671, 0.992, 13.056], [1.916, 9.199, 9.333], [5.353, 2.351, 17.198], [1.435, 9.415, 7.829], [3.192, 10.084, 5.941], [8.231, 4.339, 5.288], [9.928, 1.648, 12.169], [5.116, 2.912, 7.714], [6.744, 0.899, 8.504], [8.509, 6.799, 9.651], [7.1, 5.345, 5.97], [7.702, 2.66, 7.015], [7.386, 6.855, 8.473], [3.249, 8.221, 9.377], [7.171, 6.848, 5.29], [1.149, 3.9, 10.102], [4.907, 5.757, 9.605], [2.952, 3.114, 12.261], [10.102, 3.643, 10.531], [4.139, 9.596, 9.631], [8.531, 7.122, 11.246], [6.91, 9.49, 11.061], [1.708, 10.411, 6.572], [7.702, 8.119, 7.507], [9.097, 1.572, 5.2], [6.153, 3.645, 11.661], [8.002, 0.4, 16.199], [4.488, 10.1, 8.17], [6.295, 1.896, 7.312], [0.691, 8.747, 10.219], [2.057, 1.946, 13.072], [5.653, 8.899, 5.995], [4.717, 10.113, 6.561], [10.487, 3.394, 6.502], [4.65, 2.996, 12.122], [2.481, 5.964, 11.575], [3.915, 6.162, 10.82], [4.514, 5.735, 24.567], [0.952, 5.979, 20.879], [-0.068, 5.791, 19.228], [5.952, 9.238, 23.04], [9.948, 8.999, 19.242], [9.499, 2.358, 16.867], [9.799, 6.163, 17.062], [7.363, 0.268, 20.365], [2.435, 7.781, 16.328], [9.906, 9.141, 17.089], [6.335, 2.152, 20.688], [0.642, 7.617, 15.204], [2.072, 5.737, 24.516], [0.702, 2.237, 23.035], [9.764, 9.237, 24.567], [4.838, 0.488, 22.749], [3.507, 7.636, 14.758], [4.722, 6.03, 18.376], [4.445, 7.838, 17.184], [10.087, 7.487, 22.752], [2.307, 7.576, 20.493], [4.839, 7.486, 22.753], [2.638, 4.702, 12.641], [10.088, 3.988, 22.751], [7.358, 7.71, 20.491], [2.072, 2.238, 24.508], [2.993, 0.721, 18.437], [8.618, 3.986, 24.144], [5.955, 2.237, 23.045], [10.195, 0.632, 16.477], [9.764, 5.736, 24.566], [6.227, 9.079, 17.608], [9.02, 7.173, 19.473], [4.838, 3.986, 22.752], [2.114, 0.485, 22.553], [0.444, 4.159, 18.129], [0.703, 5.738, 23.041], [2.072, 9.241, 24.513], [3.366, 3.985, 24.141], [7.323, 2.24, 24.523], [7.366, 3.982, 22.56], [7.496, 7.61, 16.531], [5.329, 7.068, 15.261], [9.108, 4.21, 16.517], [7.366, 0.492, 22.56], [2.148, 9.75, 16.751], [7.365, 7.487, 22.559], [4.513, 9.236, 24.564], [3.366, 0.485, 24.138], [6.138, 7.42, 18.862], [5.952, 5.736, 23.042], [6.615, 5.802, 20.908], [3.367, 7.485, 24.142], [7.323, 9.24, 24.513], [6.153, 9.258, 20.969], [2.116, 3.988, 22.554], [2.738, 5.893, 17.067], [8.617, 7.486, 24.143], [9.766, 2.236, 24.564], [10.087, 0.486, 22.749], [8.577, 9.112, 14.352], [8.838, 1.814, 19.969], [4.513, 2.234, 24.567], [1.062, 7.584, 18.787], [1.612, 1.53, 16.718], [2.204, 0.336, 20.42], [7.323, 5.738, 24.515], [5.798, 0.271, 18.748], [9.198, 4.743, 20.577], [2.115, 7.486, 22.558], [0.703, 9.237, 23.039], [8.618, 0.486, 24.143], [2.315, 0.48, 17.268], [5.609, 5.45, 16.583], [3.683, 1.888, 20.544], [3.183, 3.609, 18.215], [7.326, 3.556, 15.644], [4.699, 2.114, 18.959], [6.854, 6.838, 13.949], [5.62, 4.183, 19.192], [0.851, 9.272, 20.837], [3.628, 6.284, 19.92], [7.246, 0.1, 14.429], [0.65, 1.892, 20.754], [0.013, 0.832, 14.533], [9.263, 7.57, 15.712], [7.88, 9.465, 18.727], [8.772, 9.363, 20.9], [0.101, 0.535, 18.918], [5.894, 9.256, 15.53], [8.14, 4.426, 18.294], [6.709, 4.268, 13.104], [7.495, 4.016, 20.195], [10.176, 1.501, 19.89], [4.778, 5.252, 14.332], [8.792, 5.406, 14.69], [5.437, 3.665, 15.28], [3.346, 9.277, 20.346], [1.95, 3.845, 16.761], [5.958, 1.53, 14.428], [0.598, 4.152, 15.494]]}, "run_times": ["melt and quench of 2 cells with the learned potential PET-MAD, 64 runs (173 atoms): 2,401 to 6,276 s each on 4 vCPUs (AMD EPYC, Intel Xeon).", "r²SCAN relaxation, 126 runs (173 atoms): 574 to 7,458 s each on 16 vCPUs (AMD EPYC, Intel Xeon).", "HSE06 single point, 4 runs (173 atoms): 693 to 2,666 s each on 16 vCPUs (AMD EPYC, Intel Xeon)."]}